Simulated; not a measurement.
{"formula": "Ag2CdSiSe2S2", "space_group": "Fmm2", "property": "surface energy and band edges", "of": {"face": "(1 1 1)", "terminations": ["half a plane of Cd, with S at 0.88 Å beneath it as cut", "half a plane of Cd, with Se at 0.83 Å beneath it as cut"]}, "method": {"name": "r²SCAN on a slab", "program": "dft"}, "notes": ["The cut leaves half of one plane on each side, and a face that ends in a whole plane can have very different values.", "The cut breaks 2.7 Ag–S (2.53 Å), 2.7 Ag–Se (2.66 Å), 2.7 Cd–S (2.60 Å) and 2.7 Cd–Se (2.66 Å) bonds per nm², for the two new faces together.", "The slab's two sides differ, so its energy and stress are their means, and any pair of numbers is in the order of the terminations.", "The slab is bare and stoichiometric. A learned potential (PET-OMat) chose its cut and starting positions, from which r²SCAN relaxed it, with its middle held.", "The remaining notes are on the crystal's structure and ground state.", "r²SCAN puts Cu's and Ag's filled d levels too high, so such a compound's gap is typically 0.6 to 1.1 eV too narrow, and can close."], "caution": "Some of these results are doubtful; see the notes after them.", "structure": {"cell": {"a": 7.944, "b": 8.165, "c": 11.811}, "sites": [["Ag", "8b", 0.25, 0.25, 0], ["Cd", "4a", 0, 0, 0.2357], ["Si", "4a", 0, 0, 0.7329], ["Se", "8c", 0, 0.2212, 0.8516], ["S", "8d", 0.2168, 0, 0.6246]], "relaxed_in": "r²SCAN", "starting_structure": "a calculated one from the Open Quantum Materials Database", "slab": {"atoms": 48, "thickness_A": 15.4, "surface_cell": {"a": 7.12, "b": 10.83, "gamma": 104.3}}}, "values": {"mean_surface_energy_J_per_m2": null, "ionisation_energy_eV": null, "electron_affinity_eV": null}, "ground_state": {"method": "r²SCAN", "program": "dft", "energy_above_hull_meV_per_atom": 38, "magnetic_order": "none"}, "notes_on_the_results": {"notes": ["More than 3.5 Å below the face, neighbouring atoms move 0.5 Å against each other as the slab relaxes, so it may no longer be a piece of this crystal. So its figures are unreliable, and none is given as a value."], "on_the_method": {"known_error": "None applies, since it gives no value."}}, "run_times": {"this_property": ["The learned potential PET-OMat, first guess at the structure, which DFT may not use (8 atoms): 11 s on 4 vCPUs (AMD EPYC).", "The learned potential PET-OMat, screening and relaxations of candidate slabs, 4 runs (at most 128 atoms): from 49 s (1 face) to 5.0 min (13 faces) on 16 vCPUs (AMD EPYC), summing to 8.9 min.", "r²SCAN single point, 9 runs: from 19 s (24 atoms, 16 k-points, cell with vacuum) to 3.0 min (64 atoms, 40 k-points, cell with vacuum) on 16 vCPUs (AMD EPYC), summing to 8.7 min.", "r²SCAN single point, 4 runs: from 16 s (8 atoms, 144 k-points) to 46 s (24 atoms, 9 k-points, cell with vacuum) on 4 vCPUs (AMD EPYC), summing to 96 s.", "r²SCAN relaxation in a fixed cell, 4 runs (cell with vacuum): from 42 s (24 atoms, 16 k-points, 6 steps) to 1.7 min (48 atoms, 12 k-points, 6 steps) on 16 vCPUs (AMD EPYC), summing to 4.4 min.", "r²SCAN single point with band energies (40 atoms, 16 k-points, bands at 20 k-points, cell with vacuum): 64 s on 16 vCPUs (AMD EPYC).", "r²SCAN single point with band energies, 2 runs (8 atoms, bands at 1 k-point): 10 s (75 k-points) and 10 s (5×5×5 k-mesh) on 4 vCPUs (AMD EPYC).", "HSE06 single point with band energies (8 atoms, 75 k-points, bands at 1 k-point): 17 s on 16 vCPUs (AMD EPYC).", "HSE06 single point (24 atoms, 9 k-points, cell with vacuum): 69 s on 16 vCPUs (AMD EPYC).", "Together these used 6.7 vCPU-hours.", "These runs were for 4 cuts of its faces together."]}}